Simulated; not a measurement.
{"formula": "Ba4As2O", "space_group": "P2_1/m", "property": "effective masses", "method": {"name": "r²SCAN+rVV10 without spin–orbit coupling or phonons, as the bare bands' conductivity masses, averaged over each edge's carriers at 300 K", "program": "The DFT code and BoltzTraP2 26.3.1", "known_error": "In our tests against HSE06 with spin–orbit coupling, r²SCAN's mean masses were 8% off for the electrons of 12 semiconductors and 13% off for the holes of nine, which were mostly too light."}, "notes": ["A carrier's mass is the harmonic mean over directions.", "The distance to the next band is the least at one k-point, among the states within 0.1 eV of the edge.", "Coordinates of k are in the reciprocal axes of the conventional cell."], "caution": "The crystal's structure or ground state is in some doubt; see the notes after the results.", "values": {"electron_mass_mₑ": 0.38, "electron_masses_by_direction_mₑ": {"along b": 0.28, "at 2° from the normal to the bc plane": 0.34, "at 2° from c": 0.76}, "electron_density_of_states_mass_mₑ": 0.37, "effective_density_of_conduction_states_at_300_K_per_cm3": 5.7e+18, "conduction_bottom_at": "Γ", "distance_to_the_next_conduction_band_eV": 0.5, "hole_mass_mₑ": 0.58, "hole_masses_by_direction_mₑ": {"at 2° from c": 0.24, "along b": 1.2, "at 2° from the normal to the bc plane": 5.9}, "hole_density_of_states_mass_mₑ": 1.4, "effective_density_of_valence_states_at_300_K_per_cm3": 4e+19, "valence_top_at": "near k = (0.33, 0, 0.01)", "distance_to_the_next_valence_band_eV": 0.18}, "structure": {"cell": {"a": 7.337, "b": 7.244, "c": 9.531, "beta": 109.33}, "sites": [["Ba", "2e", 0.0663, 0.25, 0.3636], ["Ba", "2e", 0.0843, 0.25, 0.9248], ["Ba", "4f", 0.4991, 0.0017, 0.2566], ["As", "2e", 0.7176, 0.25, 0.051], ["As", "2e", 0.7704, 0.25, 0.5706], ["O", "2e", 0.2692, 0.25, 0.1978]], "relaxed_in": "r²SCAN+rVV10", "starting_structure": "a calculated one from the Alexandria database"}, "ground_state": {"method": "r²SCAN+rVV10", "program": "dft", "energy_above_hull_meV_per_atom": 69, "magnetic_order": "none"}, "notes_on_the_results": {"notes": ["The remaining notes are on the crystal's structure and ground state.", "The crystal lies 69 meV per atom above another structure of this formula, one built by analogy with a form of Ba₄Bi₂O, in space group I4mm.", "Another structure of this formula, one from the Materials Project in space group I4/mmm, lies 66 meV per atom below the crystal.", "At its size, the gap in r²SCAN+rVV10 is typically 20 to 40% too narrow, by our tests, and can be under half the real one."]}, "run_times": {"this_property": ["r²SCAN+rVV10 single point with band energies, 7 runs (14 atoms, 60 k-points): from 6 s (bands at 39 k-points) to 42 s (bands at 320 k-points) on 16 vCPUs, summing to 3.0 min.", "BoltzTraP2, band interpolation and Boltzmann transport (14 atoms, 6 bands, 755 irreducible k-points): 20 s on 4 vCPUs (Intel Xeon).", "Together these used 49 vCPU-minutes."]}}